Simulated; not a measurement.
{"formula": "Ta2NbO7F", "space_group": "Cmmm", "property": "band gap under pressure", "method": {"name": "r²SCAN, from cells of slightly less and more volume with the shape and atoms relaxed, at 0 K", "program": "dft", "known_error": "In our tests of r²SCAN on nine mostly stiff crystals without moments, the gap's dE/d ln V was on average 1.0 eV from the measured one and its dE/dP 7 meV per GPa, though a soft crystal's error per GPa can be many times that."}, "notes": ["The slopes leave out spin–orbit coupling, which can change them.", "The remaining notes are on the crystal's structure and ground state.", "The gap in r²SCAN is typically 20 to 30% too narrow, by our tests."], "structure": {"cell": {"a": 6.445, "b": 10.713, "c": 3.842}, "sites": [["Ta", "4i", 0, 0.3019, 0], ["Nb", "2a", 0, 0, 0], ["O", "2d", 0, 0, 0.5], ["O", "4j", 0, 0.3147, 0.5], ["O", "8p", 0.1913, 0.1464, 0], ["F", "2b", 0.5, 0, 0]], "relaxed_in": "r²SCAN", "starting_structure": "a calculated one, made by putting other elements into a structure from the Materials Project or the Crystallography Open Database and relaxing it with the learned potential PET-OMat"}, "values": {"gap_slope_with_pressure_meV_per_GPa": 11.3, "gap_slope_with_log_volume_eV": -2.8, "least_direct_gap_slope_with_log_volume_eV": -3.42, "hydrostatic_bulk_modulus_GPa": 249}, "ground_state": {"method": "r²SCAN", "program": "dft", "energy_above_hull_meV_per_atom": 11, "band_gap_eV": 2.28, "band_gap_with_spin_orbit_eV": 2.27, "magnetic_order": "none"}, "notes_on_the_results": {"notes": ["With 2% less and more volume (steps of 0.02 in ln V), and the shape and atoms relaxed, the pressure changes by +5.19 and −4.75 GPa, which is a bulk modulus of 249 GPa. Each 1% of volume changes a by 0.37%, b by 0.36% and c by 0.27%.", "The r²SCAN gap changes by +56 meV when squeezed and by −56 meV when stretched, so dE/d ln V is −2.80 eV and dE/dP is 11.3 meV per GPa.", "The least direct gap changes by +67 meV when squeezed and by −69 meV when stretched, so its dE/d ln V is −3.42 eV and its dE/dP is 13.8 meV per GPa."]}, "run_times": {"this_property": ["r²SCAN relaxation in a fixed cell, 6 runs (11 atoms, 288 k-points): from 7 s (2 steps) to 12 s (4 steps) on 16 vCPUs (AMD EPYC), summing to 58 s.", "r²SCAN single point with band energies, 3 runs (11 atoms, 72 k-points, bands at 45 k-points): 8 to 9 s each on 4 vCPUs (AMD EPYC), summing to 26 s.", "Together these used 17 vCPU-minutes."]}}